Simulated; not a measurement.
{"formula": "MoO3", "space_group": "Pc", "property": "phonon spectrum", "method": {"name": "harmonic phonons by finite displacements in r²SCAN", "program": "The DFT code for the forces and phonopy 4.13 for the interpolation, with our own scripts for the force constants and sums", "known_error": "In our tests of r²SCAN on insulators without moments, the highest optical frequency at Γ, without any longitudinal shift, was typically 1.3% from the measured one (91 crystals) and the entropy at 298 K 1.2% (62), with nine in ten within about 6 and 4%, but one soft polar mode was 30% too low."}, "notes": ["The force constants are from frozen waves at 8 distinct wavevectors, on a superlattice that is at least 10 Å across.", "The LO–TO splitting is from Born charges and ε∞ found by perturbation theory with r²SCAN.", "The optical frequencies at Γ are without the shift of the longitudinal modes.", "The sums over the modes are given whether or not the crystal survives to each temperature, and leave out anharmonicity and thermal expansion.", "An instability between the calculated wavevectors could be missed, as could a weak one to a uniform strain.", "The Debye temperature is that of a Debye spectrum with the same mean frequency, and can lie far from the usual one, which rests on the sound waves.", "Wavevectors q are in the reciprocal axes of the conventional cell.", "The remaining notes are on the crystal's structure and ground state.", "The gap in r²SCAN is typically 20 to 30% too narrow, by our tests."], "caution": "Some of these results are doubtful; see the notes after them.", "structure": {"cell": {"a": 5.341, "b": 5.375, "c": 9.215, "beta": 124.83}, "sites": [["Mo", "2a", 0, 0.2418, 0], ["Mo", "2a", 0.4997, 0.2448, 0.4857], ["O", "2a", 0.2611, 0.4668, 0.4858], ["O", "2a", 0.3242, 0.0316, 0.9849], ["O", "2a", 0.3841, 0.2579, 0.264], ["O", "2a", 0.7641, 0.2426, 0.7688], ["O", "2a", 0.8202, 0.4669, 0.0487], ["O", "2a", 0.8862, 0.0355, 0.5488]], "relaxed_in": "r²SCAN", "starting_structure": "a calculated one from the Materials Project"}, "values": {"has_imaginary_modes": false, "highest_frequency_cm-1": 1025, "optical_frequencies_at_gamma_cm-1": [62, 66, 84, 86, 111, 138, 141, 193, 209, 220, 230, 237, 248, 260, 268, 291, 292, 304, 320, 326, 327, 335, 344, 344, 346, 352, 381, 411, 414, 414, 423, 428, 438, 677, 680, 684, 720, 774, 796, 837, 840, 850, 974, 1001, 1024], "highest_longitudinal_frequency_at_gamma_cm-1": 1025, "frequencies_at_zone_boundary_cm-1": {"q = (0, 0, 1/2)": [61, 61, 65, 65, 96, 96, 129, 129, 146, 146, 181, 181, 221, 221, 234, 234, 249, 249, 288, 288, 316, 316, 328, 328, 344, 344, 351, 351, 390, 390, 411, 411, 418, 418, 427, 427, 681, 681, 774, 774, 789, 789, 843, 843, 969, 969, 1014, 1014], "q = (1/2, 1/2, 1/2)": [81, 81, 85, 85, 104, 104, 138, 138, 199, 199, 213, 213, 232, 232, 248, 248, 282, 282, 294, 294, 313, 313, 333, 333, 336, 336, 351, 351, 362, 362, 407, 407, 422, 422, 434, 434, 677, 677, 729, 729, 766, 766, 847, 847, 976, 976, 1000, 1000], "q = (1/2, 0, 0)": [85, 91, 96, 103, 104, 114, 126, 149, 164, 177, 180, 193, 198, 211, 213, 233, 251, 251, 277, 278, 296, 301, 307, 315, 348, 366, 371, 373, 378, 379, 388, 394, 406, 416, 432, 434, 746, 752, 760, 780, 781, 784, 800, 835, 987, 992, 992, 1005], "q = (1/2, 0, 1/2)": [90, 90, 96, 96, 109, 109, 142, 142, 163, 163, 179, 179, 204, 204, 227, 227, 250, 250, 293, 293, 307, 307, 335, 335, 339, 339, 362, 362, 385, 385, 391, 391, 421, 421, 431, 431, 723, 723, 757, 757, 781, 781, 825, 825, 980, 980, 1003, 1003], "q = (0, 1/2, 0)": [92, 94, 114, 117, 126, 127, 142, 153, 159, 170, 190, 194, 196, 219, 236, 244, 269, 275, 276, 293, 301, 311, 330, 332, 340, 340, 358, 362, 381, 382, 397, 398, 403, 404, 415, 416, 703, 704, 796, 796, 808, 812, 829, 841, 979, 992, 999, 1007], "q = (0, 1/2, 1/2)": [94, 94, 104, 104, 134, 134, 153, 153, 180, 180, 188, 188, 216, 216, 229, 229, 262, 262, 281, 281, 295, 295, 306, 306, 356, 356, 369, 369, 376, 376, 396, 396, 404, 404, 411, 411, 760, 760, 771, 771, 814, 814, 833, 833, 990, 990, 1004, 1004], "q = (1/2, 1/2, 0)": [106, 108, 114, 117, 122, 126, 159, 161, 166, 172, 185, 187, 227, 227, 235, 237, 268, 274, 308, 310, 312, 320, 334, 335, 339, 348, 350, 352, 369, 378, 386, 392, 406, 409, 428, 431, 719, 725, 725, 728, 792, 795, 829, 836, 985, 985, 993, 995]}, "dispersion_cm-1": {"(ζ, 0, 0)": {"ζ = 0": [0, 0, 0, 62, 66, 84, 86, 111, 138, 151, 193, 209, 220, 230, 237, 248, 260, 268, 291, 292, 305, 320, 326, 327, 335, 344, 345, 349, 381, 411, 414, 414, 423, 428, 430, 438, 677, 680, 684, 720, 773, 823, 837, 844, 957, 974, 1001, 1024], "ζ = 1/4*": [42, 46, 78, 86, 102, 104, 106, 136, 147, 169, 188, 195, 198, 221, 231, 240, 246, 255, 279, 289, 298, 321, 327, 337, 344, 345, 360, 360, 365, 389, 404, 407, 418, 428, 430, 433, 702, 707, 711, 758, 802, 810, 826, 827, 967, 979, 1002, 1016], "ζ = 1/2": [85, 91, 96, 103, 104, 114, 126, 149, 164, 177, 180, 193, 198, 211, 213, 233, 251, 251, 277, 278, 296, 301, 307, 315, 348, 366, 371, 373, 378, 379, 388, 394, 406, 416, 432, 434, 746, 752, 760, 780, 781, 784, 800, 835, 987, 992, 992, 1005]}, "(0, ζ, 0)": {"ζ = 0": [0, 0, 0, 66, 77, 84, 86, 111, 138, 141, 193, 209, 220, 232, 237, 248, 260, 268, 291, 295, 304, 321, 326, 332, 341, 345, 346, 352, 381, 389, 412, 414, 416, 425, 428, 438, 677, 680, 720, 773, 796, 836, 840, 850, 968, 974, 1002, 1024], "ζ = 1/4*": [49, 64, 71, 89, 107, 114, 127, 130, 145, 162, 179, 205, 216, 224, 235, 248, 252, 274, 292, 296, 302, 320, 327, 329, 336, 346, 349, 362, 377, 392, 398, 409, 409, 417, 421, 426, 687, 714, 739, 781, 801, 828, 837, 846, 972, 978, 998, 1023], "ζ = 1/2": [92, 94, 114, 117, 126, 127, 142, 153, 159, 170, 190, 194, 196, 219, 236, 244, 269, 275, 276, 293, 301, 311, 330, 332, 340, 340, 358, 362, 381, 382, 397, 398, 403, 404, 415, 416, 703, 704, 796, 796, 808, 812, 829, 841, 979, 992, 999, 1007]}, "(0, 0, ζ)": {"ζ = 0": [0, 0, 0, 62, 77, 84, 86, 111, 138, 143, 193, 209, 220, 230, 237, 249, 260, 268, 292, 299, 306, 320, 327, 332, 335, 344, 345, 351, 367, 411, 413, 414, 416, 423, 428, 438, 678, 684, 720, 773, 780, 825, 837, 848, 963, 974, 1001, 1025], "ζ = 1/4*": [34, 36, 60, 77, 79, 91, 95, 108, 147, 159, 183, 198, 215, 230, 233, 244, 255, 258, 290, 291, 310, 320, 327, 332, 341, 345, 346, 359, 366, 406, 410, 414, 416, 422, 426, 434, 679, 683, 744, 775, 779, 816, 839, 847, 964, 972, 1005, 1022], "ζ = 1/2": [61, 61, 65, 65, 96, 96, 129, 129, 146, 146, 181, 181, 221, 221, 234, 234, 249, 249, 288, 288, 316, 316, 328, 328, 344, 344, 351, 351, 390, 390, 411, 411, 418, 418, 427, 427, 681, 681, 774, 774, 789, 789, 843, 843, 969, 969, 1014, 1014]}}, "density_of_states": {"bin_width_cm-1": 100, "percent_of_modes": [7, 18, 17, 23, 10, 0, 1, 10, 6, 6, 3]}, "mean_frequency_cm-1": 409, "mean_frequency_by_element_cm-1": {"Mo": 281, "O": 452}, "debye_temperature_of_the_mean_frequency_K": 785, "widest_gap_cm-1": 239, "branch_groups": [{"branches": 36, "range_cm-1": [0, 438], "kinetic_energy_percent": {"O": 70, "Mo": 30}}, {"branches": 8, "range_cm-1": [677, 850], "kinetic_energy_percent": {"O": 86, "Mo": 14}}, {"branches": 4, "range_cm-1": [957, 1025], "kinetic_energy_percent": {"O": 93}}], "zero_point_energy_meV_per_atom": 76.1, "vibrational_free_energy_meV_per_atom": {"50 K": 76, "100 K": 75, "200 K": 66, "298 K": 50, "600 K": -32, "1000 K": -194}, "vibrational_entropy_J_per_K_mol_atoms": {"50 K": 1.2, "100 K": 4.5, "200 K": 12.0, "298 K": 18.5, "600 K": 32.8, "1000 K": 44.7}, "isochoric_heat_capacity_J_per_K_mol_atoms": {"50 K": 2.6, "100 K": 7.5, "200 K": 14.3, "298 K": 18.0, "600 K": 22.5, "1000 K": 24.0}, "isochoric_specific_heat_at_298_K_J_per_g_K": 0.499, "mean_on_site_force_constant_N_per_m": {"Mo": 729, "O": 266}, "rms_displacement_along_one_axis_at_298_K_Å": null, "rms_displacement_along_one_axis_at_0_K_Å": null, "rms_displacement_by_axis_at_298_K_Å": null}, "measured": ["Measured on MoO3 (Pnma): Debye temperature 340 K (calorimetric, specific heat).", "Measured on MoO3 (orthorhombic, Pnma): heat capacity 75 J/(mol K) (298 K).", "Measured on MoO3 (Pnma): heat capacity 18.74 J/(K·mol of atoms) (298 K).", "Measured on MoO3 (Pnma): heat capacity 74.98 J/(mol K), or 18.75 J/(K·mol of atoms) (298 K).", "Measured on MoO3 (orthorhombic alpha, Pnma): highest zone-centre phonon 994 cm⁻¹ (powder, micro-Raman).", "Measured on MoO3 (orthorhombic alpha, Pnma): highest zone-centre phonon 996 cm⁻¹ (300 K, micro-Raman).", "Measured on MoO3 (α, orthorhombic, Pnma): highest zone-centre phonon 995 cm⁻¹ (powder, Raman-active modes only, Raman scattering).", "Measured on MoO3 (orthorhombic, Pnma): standard entropy 77.7 J/(mol K) (298 K).", "Measured on MoO3 (Pnma): standard entropy 77.74 J/(mol K) (298.15 K)."], "ground_state": {"method": "r²SCAN", "program": "dft", "energy_above_hull_meV_per_atom": 15, "magnetic_order": "none"}, "notes_on_the_results": {"notes": ["No mode is imaginary at the wavevectors that were calculated. Between them the interpolation dips to 28i cm⁻¹ in a few modes, which is probably its own error. Calculated directly at q = (1/8, 1/8, 1/8), where it gave 27i, the lowest mode is 39 cm⁻¹.", "The zone's boundary is listed only where a wave doubles the cell. The softest mode there has 66% of its kinetic energy on Mo and 34% on O, and moves the atoms mostly along b. O moves furthest.", "The displacements are unsettled and may be far off, and the sums at 50 to 200 K are less sure than the rest, since they rest on the longest waves, which the interpolation makes too soft.", "The dispersion's lines are in the reciprocal axes of the conventional cell, and run from Γ up to the wave that doubles the primitive cell. A point with * is interpolated, which is least sure for the lowest branches, and can make a real mode imaginary. At ζ = 0 the longitudinal modes have their shift for that direction. Here the interpolation may well make the lowest modes too soft.", "The remaining notes are on the crystal's structure and ground state.", "The crystal's relaxation began in space group P1 with 16 atoms in the primitive cell, and ended within 0.03 Å of the higher symmetry of space group Pc.", "The crystal lies 15 meV per atom above another structure of this formula, one from the Materials Project in space group P2_1/c."]}, "run_times": {"this_property": ["r²SCAN single point, 49 runs (16 atoms, 64 k-points): 10 to 23 s each on 4 vCPUs (AMD EPYC), summing to 14 min.", "r²SCAN single point, 216 runs: from 7 s (32 atoms, 32 k-points) to 76 s (128 atoms, 8 k-points) on 16 vCPUs, summing to 75 min.", "r²SCAN DFPT permittivity and Born charges with their ground state (16 atoms, 64 k-points, further k-points of its own for the field's response): 29 s on 16 vCPUs (AMD EPYC).", "phonopy, phonon spectrum and thermal properties from given force constants (16 atoms): 5 s on 4 vCPUs (AMD EPYC).", "phonopy, phonon density of states from given force constants (16 atoms): 3 s on 4 vCPUs (AMD EPYC).", "phonopy, phonon dispersion from given force constants (16 atoms): 2 s on 4 vCPUs (AMD EPYC).", "Together these used 21 vCPU-hours."]}}